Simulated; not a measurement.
{"material": "amorphous SiO₂/largely crystalline HfO₂ with an oxide layer of 50% Ba and 50% Yb", "family": "dipole layers between amorphous silica and largely crystalline hafnia", "design": {"dopant": "Ba", "codopant": "Yb", "share": 50}, "added_cations_1e14_per_cm2": {"Ba": 3.63, "Yb": 3.63}, "method": "Learned potentials made this structure. NEP89 quenched the two films, and PET-MAD relaxed them, and then, with every mass set to 25 u, melted the middle of the stack at 5000 K, held it at 3200 K for 4.5 ps, cooled it to 1400 K in 9 ps and then to 100 K, and relaxed it. r²SCAN in VASP at 420 eV (PAW, Γ point, dipole correction) then relaxed it for up to 12 steps, towards 0.12 eV/Å. Atoms tagged 0 stayed where the potentials put them, and those tagged 2 moved as one body. A threshold shift is the vacuum step of a blank, which is the same stack with a layer of HfO₂, less this stack's. The learned potential is poor for open 4f shells, so it melted Lu in place of Yb, and only the DFT relaxation tells the two apart. There Yb is trivalent, with its 4f electrons held in the core, so their levels are left out of the gap. Our DFT code has no PAW file of Eu, Gd or Yb with 4f in the core, so VASP calculated these cells. The undoped ones are our DFT code's.", "check_against_measurements": "This method missed its check: for six elements, differences between mean shifts were 0.32 V off, where 0.25 was allowed and predicting no change gives 0.44. That supports a large change's direction, and not its size. The other quantities are unchecked. No measured shift was compared for Ba. No measured shift was compared for Yb.", "limits": "There is no silicon channel, gate metal or fixed charge, and the layer was put at the interface by hand. The potentials have no explicit long-range electrostatics. PET-MAD's energies favour large dipoles more than r²SCAN's do, so it probably exaggerates differences between layers. The slab's free faces can set its gap. The melt's height is fixed by an assumed volume for each oxide, which the added thickness mostly repeats.", "note": "This is one small glass. Its step scatters from glass to glass by 0.6 to 1.2 V, depending on the layer, so only the mean of many is a prediction. A state's shares are of its weight inside VASP's PAW spheres, and another division would give other shares.", "zero_of_the_shifts": "The blank only adds HfO₂ to HfO₂, which should shift nothing, yet its vacuum step lies 0.26 ± 0.05 V from that of the stack with no layer, for an unknown cause. So the zero of these shifts is unsure by about that much, and those from the blank were mostly more negative than the measured ones.", "threshold_shift_of_all_cells_V": {"mean": -0.922, "standard_error": 0.08, "cells": 127, "mean_from_the_stack_with_no_layer": -0.654}, "r2SCAN": {"vacuum_step_hafnia_less_silica_eV": -0.041, "slab_gap_eV": 4.235, "highest_filled_state_shares": {"O": 0.94, "Si": 0.0, "Hf": 0.05, "Yb": 0.01, "Ba": 0.0}, "lowest_empty_state_shares": {"O": 0.48, "Si": 0.22, "Hf": 0.13, "Yb": 0.11, "Ba": 0.07}, "threshold_shift_V": -1.547, "largest_force_left_eV_per_angstrom": 0.476, "dopants": {"Ba": {"effective_coordination_number": 5.26, "oxygen_bond_angstrom": 2.663, "share_of_its_oxygens_on_Si": 0.5, "share_of_its_oxygens_on_Hf": 0.5}, "Yb": {"effective_coordination_number": 5.89, "oxygen_bond_angstrom": 2.222, "share_of_its_oxygens_on_Si": 0.33, "share_of_its_oxygens_on_Hf": 0.71}}, "Si_O_Si_bridges": 43, "oxygens_on_one_Si": 10, "O_O_bonds": 0}, "structure_from_the_learned_potentials": {"cell_angstrom": [10.5, 10.5, 29.0], "elements": "O Si O O Si O O O O O O O Si Si O O Si Si O O Si O O O O O O Si Si O Si Si O Si Si Si O Si O O O Si Si O O O O O Si Si O O Si Si O O O O O O Si O O O O Si O O O O Si O O O O Hf O O Hf O O O O O O O Hf O O O O O O Hf O O O O Hf O O O Hf Hf O O Hf Hf O O O O O O O O Hf O Hf O Hf Hf O Hf O Hf O Hf O Hf Hf O Hf O O Hf O Hf Hf O O Hf O Hf Yb O Yb Yb O Ba O O Yb O O Ba Ba O O Ba O O", "tags": "111010100010011100000100100111111011000101011111000100100001010010110010122222112211112221212122112212111122211111121222122221212111212122211211111111111111111111", "positions_angstrom": [[2.855, 5.517, 10.229], [2.183, 6.706, 11.126], [8.282, 2.744, 11.329], [10.174, 3.996, 5.077], [4.73, 2.764, 10.655], [6.128, 1.006, 5.555], [5.447, 1.567, 9.881], [4.032, 7.667, 8.179], [0.287, 7.834, 7.393], [8.171, 8.088, 7.743], [3.196, 10.372, 12.526], [9.475, 1.37, 5.469], [5.433, 10.312, 6.45], [3.565, 4.354, 9.396], [9.81, 8.771, 9.721], [9.206, 0.165, 11.566], [9.619, 8.668, 8.143], [2.504, 10.096, 6.711], [2.319, 4.42, 5.456], [2.261, 8.677, 5.909], [0.765, 8.012, 5.849], [7.069, 6.921, 9.897], [1.303, 0.606, 6.338], [10.314, 9.224, 5.238], [6.744, 0.806, 12.321], [5.412, 8.695, 6.132], [7.575, 3.194, 5.379], [0.918, 4.61, 12.994], [3.876, 8.963, 12.06], [5.103, 4.227, 9.974], [7.643, 6.652, 11.443], [7.902, 1.139, 11.299], [10.12, 3.945, 9.639], [4.936, 7.294, 6.874], [5.306, 8.688, 14.797], [9.323, 3.95, 11.075], [6.409, 2.52, 7.682], [6.594, 1.3, 8.743], [6.242, 6.45, 7.322], [3.137, 2.87, 10.044], [8.523, 5.543, 8.301], [9.645, 9.057, 11.322], [10.264, 0.127, 6.122], [7.861, 0.947, 9.638], [8.728, 5.404, 11.308], [3.172, 7.475, 12.203], [6.639, 6.254, 12.593], [5.119, 8.914, 13.138], [9.132, 2.937, 5.786], [0.816, 5.0, 5.71], [6.099, 10.469, 7.932], [1.959, 7.798, 9.925], [6.217, 2.586, 6.056], [9.75, 4.507, 8.175], [1.076, 5.997, 12.065], [9.269, 3.171, 7.39], [0.504, 5.069, 7.308], [4.152, 6.164, 5.998], [0.719, 6.55, 5.145], [4.121, 9.121, 10.432], [3.755, 4.588, 6.229], [0.046, 3.551, 12.059], [2.544, 9.824, 8.303], [3.454, 4.271, 7.792], [0.563, 9.088, 12.027], [7.463, 6.754, 8.314], [4.743, 2.704, 12.229], [6.848, 8.431, 15.132], [3.888, 0.28, 6.309], [4.923, 3.544, 5.73], [3.182, 8.594, 9.196], [9.679, 10.195, 7.585], [1.761, 0.802, 19.044], [2.844, 2.503, 21.903], [0.119, 2.495, 22.097], [4.248, 7.745, 22.393], [2.877, 0.746, 23.854], [8.128, 0.747, 23.854], [8.21, 9.328, 16.424], [3.945, 0.779, 20.348], [0.112, 5.992, 22.102], [8.122, 4.246, 23.868], [6.874, 0.742, 19.557], [4.01, 6.251, 18.184], [0.199, 4.75, 14.417], [9.37, 0.292, 15.812], [9.495, 4.242, 22.393], [2.872, 4.244, 23.863], [0.438, 0.74, 23.912], [1.419, 5.83, 18.068], [2.836, 5.989, 21.906], [9.356, 7.815, 16.149], [8.086, 5.989, 21.907], [5.362, 4.44, 18.018], [8.095, 2.505, 21.907], [0.119, 9.49, 22.094], [6.775, 7.886, 20.184], [9.23, 5.76, 18.105], [1.586, 2.494, 23.485], [8.125, 7.743, 23.858], [6.87, 9.148, 17.943], [5.684, 7.749, 23.923], [2.775, 9.61, 19.744], [3.744, 0.821, 16.723], [9.308, 0.72, 20.347], [4.027, 2.511, 17.97], [4.248, 4.246, 22.392], [6.837, 2.498, 23.49], [5.365, 9.494, 22.101], [4.029, 4.325, 20.105], [1.891, 0.741, 16.199], [9.44, 9.611, 18.202], [9.273, 7.61, 20.124], [1.527, 4.041, 19.869], [3.934, 2.07, 15.111], [0.434, 7.743, 23.918], [2.851, 6.716, 16.58], [5.688, 0.746, 23.915], [9.5, 7.741, 22.39], [5.681, 4.246, 23.921], [5.455, 7.92, 18.733], [4.254, 0.748, 22.389], [2.873, 7.742, 23.86], [6.832, 5.995, 23.493], [5.37, 2.498, 22.1], [7.975, 2.328, 19.826], [5.362, 5.997, 22.106], [8.041, 9.614, 19.755], [2.843, 9.493, 21.904], [2.624, 5.985, 19.774], [7.966, 6.03, 19.749], [2.926, 5.037, 15.664], [1.585, 9.49, 23.485], [4.303, 7.546, 15.359], [8.095, 9.493, 21.905], [0.004, 4.206, 18.544], [0.431, 4.241, 23.919], [9.505, 0.742, 22.387], [6.835, 9.494, 23.487], [1.634, 7.921, 19.605], [6.787, 3.912, 19.286], [1.581, 5.99, 23.489], [4.053, 7.778, 20.268], [2.94, 2.462, 19.742], [1.988, 3.247, 15.324], [6.495, 6.232, 18.279], [0.008, 7.623, 18.127], [0.071, 1.022, 17.535], [9.235, 2.551, 18.295], [0.726, 9.338, 14.577], [8.534, 7.997, 11.85], [4.892, 10.182, 15.362], [4.91, 0.957, 13.455], [1.515, 8.105, 16.583], [5.993, 4.425, 16.226], [4.726, 4.971, 13.734], [8.233, 5.686, 15.417], [9.225, 4.321, 20.286], [3.971, 9.494, 18.098], [1.326, 1.177, 11.114], [2.294, 3.799, 13.198], [0.872, 3.1, 17.118]]}, "structure_after_r2SCAN": {"cell_angstrom": [10.5, 10.5, 29.0], "elements": "O Si O O Si O O O O O O O Si Si O O Si Si O O Si O O O O O O Si Si O Si Si O Si Si Si O Si O O O Si Si O O O O O Si Si O O Si Si O O O O O O Si O O O O Si O O O O Si O O O O Hf O O Hf O O O O O O O Hf O O O O O O Hf O O O O Hf O O O Hf Hf O O Hf Hf O O O O O O O O Hf O Hf O Hf Hf O Hf O Hf O Hf O Hf Hf O Hf O O Hf O Hf Hf O O Hf O Hf Yb O Yb Yb O Ba O O Yb O O Ba Ba O O Ba O O", "tags": "111010100010011100000100100111111011000101011111000100100001010010110010122222112211112221212122112212111122211111121222122221212111212122211211111111111111111111", "positions_angstrom": [[3.097, 5.582, 10.254], [2.413, 6.72, 11.202], [8.361, 2.926, 11.205], [10.174, 3.996, 5.077], [4.814, 2.77, 10.586], [6.128, 1.006, 5.555], [5.444, 1.492, 9.876], [4.032, 7.667, 8.179], [0.287, 7.834, 7.393], [8.171, 8.088, 7.743], [3.463, 10.391, 12.513], [9.475, 1.37, 5.469], [5.433, 10.312, 6.45], [3.674, 4.394, 9.375], [9.907, 8.771, 9.693], [9.46, 0.353, 11.378], [9.619, 8.668, 8.143], [2.504, 10.096, 6.711], [2.319, 4.42, 5.456], [2.261, 8.677, 5.909], [0.765, 8.012, 5.849], [7.104, 7.001, 9.889], [1.303, 0.606, 6.338], [10.314, 9.224, 5.238], [7.059, 0.929, 12.276], [5.412, 8.695, 6.132], [7.575, 3.194, 5.379], [1.152, 4.521, 13.084], [4.154, 9.012, 11.976], [5.242, 4.184, 9.844], [7.791, 6.856, 11.4], [8.131, 1.294, 11.185], [10.23, 4.041, 9.641], [4.936, 7.294, 6.874], [5.989, 8.802, 14.505], [9.424, 4.135, 11.064], [6.409, 2.52, 7.682], [6.594, 1.3, 8.743], [6.242, 6.45, 7.322], [3.217, 2.931, 10.037], [8.523, 5.543, 8.301], [9.804, 9.205, 11.257], [10.264, 0.127, 6.122], [7.923, 1.055, 9.563], [8.887, 5.62, 11.228], [3.405, 7.567, 12.214], [6.858, 6.464, 12.598], [5.521, 9.003, 12.888], [9.132, 2.937, 5.786], [0.816, 5.0, 5.71], [6.099, 10.469, 7.932], [2.057, 7.782, 9.998], [6.217, 2.586, 6.056], [9.75, 4.507, 8.175], [1.428, 5.917, 12.199], [9.269, 3.171, 7.39], [0.504, 5.069, 7.308], [4.152, 6.164, 5.998], [0.719, 6.55, 5.145], [4.232, 9.164, 10.342], [3.755, 4.588, 6.229], [0.006, 3.741, 12.186], [2.544, 9.824, 8.303], [3.454, 4.271, 7.792], [0.708, 9.185, 11.974], [7.463, 6.754, 8.314], [4.906, 2.734, 12.146], [7.587, 8.884, 14.711], [3.888, 0.28, 6.309], [4.923, 3.544, 5.73], [3.206, 8.613, 9.199], [9.679, 10.195, 7.585], [2.754, 0.835, 18.503], [3.764, 2.729, 21.467], [1.038, 2.72, 21.661], [5.168, 7.97, 21.957], [3.796, 0.972, 23.418], [9.048, 0.972, 23.418], [9.021, 9.584, 16.011], [4.764, 1.021, 19.938], [1.032, 6.217, 21.666], [9.042, 4.471, 23.432], [7.812, 0.984, 19.143], [4.859, 6.36, 17.814], [0.679, 4.715, 14.597], [10.201, 0.559, 15.505], [10.415, 4.467, 21.957], [3.792, 4.469, 23.427], [1.357, 0.966, 23.476], [2.266, 5.994, 17.689], [3.755, 6.215, 21.47], [10.156, 8.065, 15.765], [9.005, 6.215, 21.471], [6.188, 4.573, 17.831], [9.014, 2.731, 21.471], [1.038, 9.715, 21.658], [7.665, 8.076, 19.744], [10.102, 5.988, 17.75], [2.505, 2.72, 23.049], [9.044, 7.968, 23.422], [7.727, 9.342, 17.555], [6.603, 7.975, 23.487], [3.708, 9.747, 19.386], [4.394, 0.913, 16.559], [10.27, 0.972, 19.855], [4.924, 2.662, 17.682], [5.168, 4.471, 21.956], [7.756, 2.723, 23.054], [6.284, 9.72, 21.665], [4.9, 4.492, 19.694], [2.559, 0.946, 15.866], [10.287, 9.781, 17.811], [10.167, 7.837, 19.722], [2.387, 4.381, 19.649], [4.632, 2.221, 14.972], [1.353, 7.968, 23.482], [3.665, 6.745, 16.209], [6.608, 0.971, 23.479], [10.42, 7.966, 21.954], [6.601, 4.471, 23.486], [6.33, 8.078, 18.297], [5.174, 0.973, 21.953], [3.792, 7.968, 23.424], [7.752, 6.22, 23.057], [6.289, 2.724, 21.664], [8.905, 2.565, 19.404], [6.281, 6.223, 21.67], [8.907, 9.816, 19.34], [3.762, 9.718, 21.468], [3.478, 6.192, 19.402], [8.834, 6.251, 19.354], [3.509, 5.16, 15.148], [2.504, 9.716, 23.049], [5.276, 7.518, 15.195], [9.014, 9.718, 21.47], [0.914, 4.453, 18.256], [1.35, 4.467, 23.483], [10.425, 0.967, 21.952], [7.754, 9.72, 23.051], [2.524, 8.092, 19.203], [7.701, 4.184, 19.046], [2.5, 6.215, 23.053], [4.972, 7.973, 19.851], [3.694, 2.673, 19.293], [2.688, 3.229, 15.218], [7.369, 6.392, 17.862], [0.858, 7.825, 17.727], [0.846, 1.172, 17.338], [10.095, 2.877, 17.812], [1.546, 9.501, 14.336], [8.622, 8.227, 11.777], [5.342, 10.208, 15.12], [5.238, 0.988, 13.31], [2.426, 8.207, 16.212], [6.74, 4.432, 16.016], [5.555, 4.728, 13.719], [8.855, 5.885, 15.333], [10.147, 4.531, 19.886], [4.883, 9.639, 17.748], [1.514, 1.411, 11.395], [2.321, 3.388, 13.076], [2.134, 3.126, 17.326]]}, "run_times": ["melt and quench of 2 cells with the learned potential PET-MAD, 64 runs (162 atoms): 2,030 to 5,521 s each on 4 vCPUs (AMD EPYC, Intel Xeon).", "r²SCAN relaxation in VASP, 128 runs (162 atoms): 865 to 6,816 s each on 16 vCPUs (AMD EPYC, Intel Xeon).", "HSE06 single point in VASP, 4 runs (162 atoms): 1,138 to 2,024 s each on 16 vCPUs (AMD EPYC, Intel Xeon)."]}